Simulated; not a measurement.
{"formula": "C5H6O4Zn", "space_group": "P2/c", "property": "spin–orbit splittings at the band edges", "method": {"name": "r²SCAN with spin–orbit coupling", "program": "dft", "known_error": "In our tests on 11 semiconductors with no atom heavier than tellurium, r²SCAN's split-off energies were typically 5% under the measured ones (in Carrier and Wei, arXiv:cond-mat/0403409), while its gaps are usually too narrow, and its spin splittings have had only one test against measurement (Sakano et al., arXiv:1205.3005)."}, "notes": ["The bands, and so the gap, were made self-consistent with spin–orbit coupling, with no atom moved.", "The crystal has an inversion, which with time reversal keeps every level twofold, so no band's spins are split.", "Coordinates of k are in the reciprocal axes of the conventional cell.", "The remaining notes are on the crystal's structure and ground state.", "The gap in r²SCAN+rVV10 is typically 20 to 30% too narrow, by our tests."], "caution": "The crystal's structure or ground state is in some doubt; see the notes after the results.", "structure": {"cell": {"a": 13.613, "b": 4.729, "c": 9.09, "beta": 89.23}, "sites": [["Zn", "4g", 0.2471, 0.0186, 0.5032], ["H", "4g", 0.03, 0.2404, 0.4075], ["H", "4g", 0.0413, 0.2873, 0.6759], ["H", "4g", 0.1136, 0.2521, 0.2622], ["H", "4g", 0.3769, 0.4472, 0.6037], ["H", "4g", 0.4568, 0.1593, 0.5931], ["H", "4g", 0.4637, 0.3818, 0.3308], ["C", "2e", 0, 0.573, 0.25], ["C", "2f", 0.5, 0.5192, 0.25], ["C", "4g", 0.0703, 0.388, 0.3361], ["C", "4g", 0.1419, 0.4549, 0.9301], ["C", "4g", 0.3534, 0.1411, 0.7675], ["C", "4g", 0.4226, 0.3079, 0.6706], ["O", "4g", 0.1302, 0.1915, 0.9476], ["O", "4g", 0.2126, 0.4175, 0.4903], ["O", "4g", 0.2832, -0.0034, 0.2108], ["O", "4g", 0.3646, 0.1396, 0.9053]], "relaxed_in": "r²SCAN+rVV10", "starting_structure": "a measured one from the Crystallography Open Database"}, "values": {"r²SCAN_gap_without_the_coupling_eV": 5.35, "r²SCAN_gap_with_the_coupling_eV": 5.35, "valence_top_at": "zone-boundary point k = (0, 0.5, 0)", "conduction_bottom_at": "Γ", "valence_spin_splitting_meV": 0, "valence_spin_splitting_coefficient_α_eV_Å": 0, "conduction_spin_splitting_meV": 0, "conduction_spin_splitting_coefficient_α_eV_Å": 0}, "ground_state": {"method": "r²SCAN+rVV10", "program": "dft", "energy_above_hull_meV_per_atom": 105, "magnetic_order": "none"}, "notes_on_the_results": {"notes": ["Without the coupling, neither edge is a threefold level that lies clear of the other bands, so no split-off energy is given.", "The remaining notes are on the crystal's structure and ground state.", "Its volume ends 5% smaller than in the measured structure from which it began."]}, "run_times": {"this_property": ["r²SCAN single point, 2 runs (64 atoms): 8 s (16 k-points) and 18 s (60 k-points) on 16 vCPUs (AMD EPYC).", "r²SCAN single point with band energies, 2 runs (64 atoms, 16 k-points): 13 s (bands at 21 k-points) and 38 s (bands at 55 k-points) on 16 vCPUs (AMD EPYC).", "r²SCAN+SOC single point with band energies (64 atoms, 16 k-points, with a search for the band edges over many further k-points): 22 s on 16 vCPUs (AMD EPYC).", "Together these used 26 vCPU-minutes."]}}